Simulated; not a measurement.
{"formula": "Mg2VPd9", "space_group": "P4/mmm", "property": "magnetic ground state among collinear orders", "method": {"name": "r²SCAN", "program": "dft", "known_error": "On metals of V to Ni other than oxides and halides in our tests, it told rightly whether a magnet has a net moment or is an antiferromagnet in 82 of 96, made strong magnets' net moments 14% too large on average, and gave moments to 13 of 22 that have no magnetic order. Its competing phases and elements may have used any of our builds. Put on one zero, their energies agreed within 0.13 meV per atom in nine of ten, but about one magnetic run in fifty ended in another state."}, "notes": ["The moments are spins alone, and a site's is that within a sphere whose radius is about 0.4 of its atom's shortest bond.", "Plain r²SCAN's moments in the antiferromagnetic metals that we tested were about right where the measured ones are large, but 1 to 2 μB too high where those are about 2 μB or less. Plain r²SCAN also gives moments, small or large, to many metals that have no magnetic order."], "caution": "Some of these results are doubtful; see the notes after them.", "structure": {"cell": {"a": 3.896, "c": 11.814}, "sites": [["Mg", "2g", 0, 0, 0.3334], ["V", "1a", 0, 0, 0], ["Pd", "1c", 0.5, 0.5, 0], ["Pd", "2e", 0, 0.5, 0.5], ["Pd", "2h", 0.5, 0.5, 0.3292], ["Pd", "4i", 0, 0.5, 0.1595]], "relaxed_in": "r²SCAN", "starting_structure": "a calculated one from the Alexandria database"}, "values": {"magnetic_order": "antiferromagnetic", "kind_of_order_is_decided_in_this_method": true, "net_moment_μB_per_formula_unit": 0.0, "site_moments_μB": {"V": [1.58, -1.58]}, "list_of_orders": [{"order": "the ground state's order (spins opposed in all of the V–V pairs at 3.89 Å and all at 11.81 Å)", "energy_meV_per_magnetic_atom": -85}, {"order": "spins opposed in all of the V–V pairs at 3.89 Å and none at 11.81 Å", "energy_meV_per_magnetic_atom": -74}, {"order": "spins opposed in half of the V–V pairs at 3.89 Å and all at 11.81 Å (1.2 μB on V)", "energy_meV_per_magnetic_atom": -8.4}, {"order": "spins opposed in half of the V–V pairs at 3.89 Å and none at 11.81 Å (1.2 μB on V)", "energy_meV_per_magnetic_atom": -3.1}, {"order": "parallel spins (1.1 μB on V)", "energy_meV_per_magnetic_atom": 0}]}, "ground_state": {"method": "r²SCAN", "program": "dft", "energy_above_hull_meV_per_atom": 8}, "notes_on_the_results": {"notes": ["By their coarse meshes of k-points, the list's energies can be several meV off.", "Spins are opposed in all of the V–V pairs at 3.90 Å and in none at 5.51 Å. The spins form alternating (111) layers, 2.7 Å apart.", "This is the lowest state found from seven collinear starts. The list's distances and energies, per V, are from rougher runs with fewer k-points, on the structure relaxed from parallel spins. With the two compared states relaxed and with the full k-points, this state lies 86 meV per V below parallel spins. The list leaves out further states, from −2.9 up."]}}